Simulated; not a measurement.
{"property": "capture of carriers at a defect's level", "host": "monoclinic HfO₂", "formula": "HfO2", "space_group": "P2_1/c", "defect": "Re on a site of Hf", "symbol": "Re_Hf", "level": "(-2/-3)", "method": "Every value is calculated by DFT, and not measured, in our plane-wave PAW DFT code. Each is under its method's name: the screened hybrid HSE06; DD-r²SCAN, which is r²SCAN with a share of 1/ε∞ = 0.22 of unscreened exact exchange; the middle-range hybrid HISS; or plain r²SCAN, whose gap is too narrow. The cell has 144 sites, on r²SCAN's lattice, with one mean-value k-point and smooth cutoffs centred on 510 eV (HSE06 and HISS) and 540 eV (DD-r²SCAN and r²SCAN). Each charge's start came from a search of many sites, shapes and spins in r²SCAN and HSE06. HSE06 relaxed those starts. To find two states that a downhill path joins, one charge's structure is then given the other charge and relaxed. Each method relaxed both states at those spins, and followed each along the line through the minima, with closed shells kept unpolarised. Lower electronic states were searched for at both minima's structures, and not at the other points. The points take a looser SCF tolerance than the default, which moved a test's energy by under 0.2 meV. Where the carrier leaves its orbital on the defect, the difference of the two curves is extended as a straight line. Levels have Kumagai and Oba's correction (Phys. Rev. B 89, 195205), and count from that method's own band edges. The ions beyond the cell are added, as a second vibration that a point charge displaces, to the relaxation energies, Huang–Rhys factors, light, barriers and cross-sections. Cross-sections follow Alkauskas, Yan and Van de Walle (Phys. Rev. B 90, 075202), on each method's anharmonic curves. All take HSE06's electron–phonon coupling with the bands within 26 meV of the edge, uncorrected for the cell's charge, and a point charge's Sommerfeld factor at HSE06's harmonic mean mass. That analysis is by our own code. There is no spin–orbit coupling, dispersion term, vibrational entropy or narrowing of the gap by vibrations.", "lab_check": {"result": "This kind missed most of the marks that were set before it was compared with measurements. Only its levels passed. The figures are HSE06's, mostly for Si, Ge and GaN, and no gate oxide or silicon nitride was checked.", "levels": "Passed in HSE06 and DD-r²SCAN, and missed in the other two. 55 of 57 were found, and missed by 0.13 eV on average (10% of the gap), and by up to 0.67. DD-r²SCAN's missed by 0.13, HISS's by 0.18 and r²SCAN's by 0.28. Differences within a host missed by 0.14 eV, which is 90% of their mean size, though those over 0.2 eV had the right sign in 93% of pairs. The only three in oxides (Ga₂O₃ and ZnO) were all about 0.4 eV too shallow (34 to 71% of their depth). HSE06's gaps of GaN and AlN are 8% too narrow, and the other hybrids' 5 to 16% too wide. Oxides' gaps may be further off.", "relaxation_energies": "Missed. 20 were too large by 0.17 eV on average (53% of the measured mean), as an offset and not a factor, and the other hybrids' were larger still. In GaN about 0.07 eV of that comes from how the measured ones are defined. Changes within a host were good to 28%, and those over 0.1 eV had the right sign in 96% of pairs. Ten phonon energies were 37% too low, largely as they leave out the ions beyond the cell.", "light": "Missed. All 16 energies were too low, by 0.45 eV on average (17%; DD-r²SCAN's missed by 12% and HISS's by 11%) and by up to 1.3 in ZnO, though changes over 0.2 eV within a host all had the right sign. Ten widths in GaN were within 11% on average, but their order was unreliable.", "cross_sections": "Missed badly. 30 of 44 got a value. The 16 that release under three times their relaxation energy were off by a median factor of 10, and by up to 10⁵. The other 14 were off by a median factor of about 6,000, and by up to 10¹⁰ or more, nearly all too low, as were all 7 at attractive centres.", "barriers": "Missed. The cross-sections' own had a value for only 11, which missed by 0.02 eV on average, or as much as their size. Of the 16 classical barriers on the curves, 8 were under 0.1 eV, and the rest were 0.12 to 2.3 eV. So a high barrier or a small cross-section here doesn't show that the real capture is slow."}, "known_error": "A random sample, of 69 levels of 25 defects, was repeated in HSE06 in a cell about twice as large, at one k-point. In gaps over 2 eV the levels moved by 0.3% of the gap on average, the relaxation energies by 1.5% of their mean and the barriers by 5% of theirs. In narrower gaps those were 1.3%, 7% and 27%, the last mostly in a few cases. Cross-sections typically moved under twofold, but at worst by over 10⁵ (in Ge). By the later, fuller set of those repeats, about one in nine distances between the minima, and one in seven Huang–Rhys factors, moved by 10% or more. Searching 26 crossings in all coordinates changed their barriers by about 20% of their mean, and lowered 5 by over 0.1 eV. In a small cell, VASP's HSE06 repeated 172 sums of the two relaxation energies to 0.3% of their mean in the wider gaps, and to 0.5% in the narrower. In one more it ended in another electronic state, and was 55% higher. A barrier that rests on an extended curve is rough. Searching 47 defects again, with three times the random moves, found a state that was over 0.1 eV lower at 5 of their 154 stable charges (3%), all in oxides.", "definitions": "Q is the mass-weighted distance along the straight line from the higher charge's minimum (x = 0) to the lower's (x = 1). A charge's relaxation energy is its energy at the other's structure above its own minimum. Its phonon energy is from the cell's curvature along Q about that minimum, and its Huang–Rhys factor counts the phonons in its relaxation. A barrier on the curves is the least classical energy at which the two states meet, with the carrier at its band's edge. Tunnelling or a crossing off the line can make a real activation energy far lower, and a repulsive centre's field adds to it. Marcus's is (released − λ)²/4λ, for the mean relaxation energy λ, where the two are within twofold. A capture is inverted if it releases more than the final charge's relaxation energy. Light's energies are vertical ones, between the level and that band's edge. They're given where they lie in the gap and both charges keep the carrier on the defect, and don't show that it glows. A width is at half height, for a Gaussian. It takes one vibration along the line for all those in the cell, and so is narrower than they would give wherever soft and stiff ones both take part. A cross-section is for direct capture by many phonons alone, into one final structure, and is the coefficient over √(3kT/m), with the density-of-states mass. It leaves out capture through excited or hydrogen-like states, other vibrations, Auger capture and light, so a real one can be far larger. The carrier is taken to be in its band, though many oxides trap holes by themselves. A host's atom between the sites, with an empty site beside it, has sometimes just swung aside by about 1 Å, with its bonds whole. A small v is a vacancy.", "notes_with_values_in_HSE06_unless_they_name_another_method": ["In this host HSE06 traps a hole with no defect, about 0.11 eV from its band's edge. So a defect binds one only by as much as its level is deeper than that.", "Some of these results are doubtful; see the notes after them."], "band_gap_eV": {"HSE06": 5.72, "DD-r²SCAN": 6.58, "HISS": 6.58, "r²SCAN": 4.59}, "level_above_valence_band_eV": {"HSE06": 5.54, "DD-r²SCAN": 6.12, "HISS": 6.39, "r²SCAN": 4.65}, "distance_between_the_minima_u½Å": {"HSE06": 3.55, "DD-r²SCAN": 3.22, "HISS": 2.99, "r²SCAN": 3.51}, "longest_move_of_an_atom_Å": {"HSE06": 0.2, "DD-r²SCAN": 0.18, "HISS": 0.17, "r²SCAN": 0.19}, "part_of_each_relaxation_energy_from_ions_beyond_the_cell_eV": 0.28, "states": [{"charge": -2, "net_spin_μB": 3, "structure_in_HSE06": "One Re lies 0.74 Å from a 7-fold site of Hf, with 4 O at 1.96 to 2.09 Å and 1 Hf at 2.82 Å.", "relaxation_energy_eV": {"HSE06": 0.99, "DD-r²SCAN": 0.99, "HISS": 0.99, "r²SCAN": 0.92}, "phonon_energy_meV": {"HSE06": 22, "DD-r²SCAN": 24, "HISS": 26, "r²SCAN": 21}, "Huang_Rhys_factor": {"HSE06": 35.0, "DD-r²SCAN": 33.0, "HISS": 31.0, "r²SCAN": 33.0}}, {"charge": -3, "net_spin_μB": 2, "structure_in_HSE06": "One Re lies 0.90 Å from a 7-fold site of Hf, with 4 O at 1.96 to 2.14 Å and 1 Hf at 2.70 Å.", "relaxation_is_a_rough_one_from_an_extended_curve_in": "r²SCAN", "relaxation_energy_eV": {"HSE06": 0.8, "DD-r²SCAN": 0.83, "HISS": 0.86, "r²SCAN": 0.73}, "phonon_energy_meV": {"HSE06": 19, "DD-r²SCAN": 22, "HISS": 24, "r²SCAN": 18}, "Huang_Rhys_factor": {"HSE06": 30.0, "DD-r²SCAN": 29.0, "HISS": 28.0, "r²SCAN": 28.0}}], "electron_capture": {"reaction": "Re_Hf(-2) + e⁻ → Re_Hf(-3)", "centre": "repulsive", "energy_released_eV": {"HSE06": 0.18, "DD-r²SCAN": 0.46, "HISS": 0.19, "r²SCAN": -0.07}, "barrier_on_the_curves_eV": {"DD-r²SCAN": 0.05}, "Marcus's_barrier_eV": {"HSE06": 0.14, "DD-r²SCAN": 0.05, "HISS": 0.15, "r²SCAN": 0.24}, "absorbed_light_that_frees_the_carrier_eV": {"HSE06": 1.18, "DD-r²SCAN": 1.45, "HISS": 1.18, "r²SCAN": 0.85}, "doubts_on_the_cross_section": "With the coupling at Re_Hf(-2) instead, HSE06 gives 2.5e-20 cm².", "direct_multiphonon_cross_section_at_300_K_cm²": {"HSE06": 1.3e-21, "DD-r²SCAN": 3.9e-20, "HISS": 6.4e-22, "r²SCAN": 1.2e-23}, "its_range_among_the_hybrids_in_decades": 1.8, "in_HSE06": {"coupling_eV_per_u½Å": 0.0066, "coupling_taken_at": "Re_Hf(-3)", "Sommerfeld_factor_at_300_K": 0.00016, "coefficient_at_300_K_cm³_per_s": 1.2e-14, "cross_section_cm²": {"150 K": 6.3e-24, "450 K": 1.4e-20}, "its_activation_energy_near_300_K_eV": 0.17}}, "hole_capture": {"reaction": "Re_Hf(-3) + h⁺ → Re_Hf(-2)", "centre": "attractive", "energy_released_eV": {"HSE06": 5.54, "DD-r²SCAN": 6.12, "HISS": 6.39, "r²SCAN": 4.65}, "barrier_on_the_curves_eV": {"HSE06": "over 2.5", "DD-r²SCAN": "over 2.5", "HISS": "over 2.5", "r²SCAN": "over 2.5"}, "Marcus's_barrier_eV": {"HSE06": "over 2.5", "DD-r²SCAN": "over 2.5", "HISS": "over 2.5", "r²SCAN": "over 2.5"}, "emitted_light_eV": {"HSE06": 4.54, "DD-r²SCAN": 5.13, "HISS": 5.4, "r²SCAN": 3.73}, "its_width_at_0_K_eV": {"HSE06": 0.47, "DD-r²SCAN": 0.48, "HISS": 0.49, "r²SCAN": 0.46}, "doubts_on_the_cross_section": "In HSE06 the capture releases over three times its relaxation energy, where one vibration gives far too little, and other routes usually take over. An attractive centre often captures much faster through its hydrogen-like states.", "direct_multiphonon_cross_section_at_300_K_cm²": {"HSE06": "under 1e-24", "DD-r²SCAN": "under 1e-24", "HISS": "under 1e-24", "r²SCAN": "under 1e-24"}, "in_HSE06": {"coupling_eV_per_u½Å": 0.014, "coupling_taken_at": "Re_Hf(-2)", "Sommerfeld_factor_at_300_K": 45.0}}, "agreement_between_methods": {"the_level_lies": {"in the gap's upper half": "HSE06, DD-r²SCAN and HISS", "outside the gap": "r²SCAN"}, "the_lower_barrier_on_the_curves_is": {"the electron's": "HSE06, DD-r²SCAN, HISS and r²SCAN"}, "the_electron's_capture_is": {"not inverted": "HSE06, DD-r²SCAN, HISS and r²SCAN"}, "the_hole's_capture_is": {"inverted": "HSE06, DD-r²SCAN, HISS and r²SCAN"}, "range_of_λ_among_the_hybrids_as_percent_of_its_mean": 3}, "atoms_in_HSE06": {"orbital_that_takes_the_carrier": "By Löwdin's projections at x = 0.5 and one k-point, which can make like atoms differ, it has 76% on Re1 (mostly d), and 2% on the half of the atoms that is furthest from the defect.", "bonds_and_near_distances_that_change_most_Å_from_-2_to_-3": ["Hf1–Re1 2.817 → 2.698", "O10–Hf2 2.153 → 2.229", "Hf2–O9 2.241 → 2.315", "O7–Hf2 2.255 → 2.312", "O4–Re1 2.090 → 2.144", "O8–Hf1 2.214 → 2.264"], "columns": "atom | place at x = 0, in Å from the defect's middle | move to x = 1, in Å | moments at x = 0 and 1, in μB | Bader charges likewise", "nearest_atoms": ["Re1 | 0.00 0.00 0.00 | 0.11 0.00 -0.12 | 2.46 1.67 | 1.43 0.98", "O1 | 0.91 -1.74 0.12 | -0.05 -0.05 0.07 | 0.11 0.11 | -1.30 -1.31", "O2 | -0.96 1.59 -0.76 | 0.02 0.01 -0.02 | 0.10 0.10 | -1.37 -1.38", "O3 | 1.54 0.98 0.88 | 0.06 0.01 -0.01 | 0.07 0.04 | -1.33 -1.33", "O4 | -1.54 -1.09 -0.90 | -0.01 -0.02 -0.02 | 0.04 0.02 | -1.37 -1.37", "Hf1 | 0.23 -2.11 -1.85 | 0.01 0.02 0.02 | -0.02 -0.03 | 2.65 2.56", "O5 | 1.92 1.93 -1.66 | 0.09 0.15 -0.07 | 0.02 0.00 | -1.37 -1.38", "O6 | 1.51 -0.79 -2.76 | 0.04 -0.13 -0.14 | 0.00 -0.01 | -1.36 -1.37", "Hf2 | 3.10 0.41 -2.37 | -0.12 -0.03 0.05 | 0.01 -0.03 | 2.75 2.72", "O7 | 4.23 1.46 -0.73 | 0.00 0.00 0.03 | 0.00 0.00 | -1.42 -1.42", "O8 | -0.47 -3.62 -3.31 | -0.01 0.00 -0.01 | 0.00 0.00 | -1.41 -1.42", "O9 | 4.20 -1.13 -3.57 | 0.00 -0.01 0.01 | 0.00 0.00 | -1.41 -1.41", "O10 | 4.66 1.54 -3.33 | -0.03 -0.02 0.02 | 0.00 0.00 | -1.41 -1.41"]}, "curves_in_HSE06": {"columns": "x | Q in u½Å | the cell's energy in eV above its own minimum, of Re_Hf(-2) | of Re_Hf(-3). Brackets mark a point that the curve leaves out, as one charge's electrons are changing their state there or before it, and a dash one that wasn't obtained.", "points": ["-1.79 | -6.35 | 2.598 | –", "-1.33 | -4.71 | 1.407 | –", "-0.88 | -3.14 | 0.609 | –", "-0.44 | -1.56 | 0.146 | (0.822)", "0.00 | 0.00 | 0.000 | 0.517", "0.25 | 0.89 | 0.045 | 0.295", "0.50 | 1.77 | 0.180 | 0.134", "0.75 | 2.66 | 0.401 | 0.034", "1.00 | 3.55 | 0.708 | 0.000", "1.51 | 5.35 | 1.596 | 0.156", "1.99 | 7.04 | 2.769 | 0.623", "2.45 | 8.68 | 4.236 | 1.420", "2.91 | 10.33 | 6.075 | 2.618"]}, "host_crystal": {"primitive_cell_Å": ["5.1136 0.0000 -0.0068", "0.0000 5.1816 0.0000", "-0.8647 0.0000 5.2237"], "supercell_matrix": [[-1, 2, -1], [1, 2, 1], [2, -1, -1]], "nearest_image_Å": 12.4, "means_over_directions_in_r²SCAN": {"optical_permittivity": 4.55, "static_permittivity": 17.6, "mean_longitudinal_optical_phonon_meV": 83}, "masses_of_one_band_and_valley_in_HSE06": {"electron": {"density_of_states": 1.6, "harmonic_mean": 1.3}, "hole": {"density_of_states": 3.1, "harmonic_mean": 2.7}}}, "notes_on_the_results": {"notes_with_values_in_HSE06_unless_they_name_another_method": ["Re_Hf(-2) is never the lowest charge (a negative U), by at least 0.20 eV: -1 and -4 are equal at 5.01 eV from the valence band's edge.", "In the search for starts Re_Hf(-2) had another spin within 0.1 eV, so its spin is undecided.", "This Re_Hf(-3) lies 0.55 eV above the lowest that was found at that charge, which has a net spin of 0 μB against this one's 2. The level between the two charges' lowest states is at 4.98 eV from the valence band's edge.", "Re_Hf(-3) is never the lowest charge (a negative U), by at least 0.16 eV: -1 and -4 are equal at 5.01 eV from the valence band's edge.", "One carrier changes the net spin by only 1 μB, so no single capture joins the two charges' lowest states.", "In r²SCAN the level lies outside the gap, so one of the two charges would give up its carrier to a band."]}, "run_times": ["HSE06 relaxation and search for lower electronic states in our DFT code, 4 runs (144 atoms): 42 to 70 s each on one H100.", "HSE06 in our DFT code: both charges' relaxations, the points of both curves, and the searches for lower electronic states (144 atoms): 409 s on one H100.", "HSE06 relaxation of the perfect supercell, and band edges in the primitive cell, in our DFT code (144 atoms): 19 s on one H200.", "HSE06 electron–phonon couplings with the band edges in our DFT code (144 atoms): 249 s on one H100.", "DD-r²SCAN in our DFT code: both charges' relaxations, the points of both curves, and the searches for lower electronic states (144 atoms): 511 s on one H100.", "DD-r²SCAN relaxation of the perfect supercell, and band edges in the primitive cell, in our DFT code (144 atoms): 17 s on one H200.", "HISS in our DFT code: both charges' relaxations, the points of both curves, and the searches for lower electronic states (144 atoms): 542 s on one H100.", "HISS relaxation of the perfect supercell, and band edges in the primitive cell, in our DFT code (144 atoms): 49 s on one H200.", "r²SCAN in our DFT code: both charges' relaxations, the points of both curves, and the searches for lower electronic states (144 atoms): 2,626 s on 32 vCPUs (AMD EPYC 9755).", "r²SCAN relaxation of the perfect supercell, and band edges in the primitive cell, in our DFT code (144 atoms): 20 s on 32 vCPUs (AMD EPYC)."]}